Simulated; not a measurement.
{"formula": "Cs2Pt(CN)4", "space_group": "Imma", "property": "band gap", "method": {"name": "HSE06, without phonons or spin–orbit coupling, but for the values that name the coupling", "program": "dft", "known_error": "In our tests on nine compounds of Pd, Pt or Ir without moments, none an oxide, fluoride or chloride, HSE06 missed the measured gap by 0.3 eV on average, either way."}, "notes": ["The change that spin–orbit coupling makes to the gap is from HSE06 made self-consistent with it.", "Coordinates of k are in the reciprocal axes of the conventional cell."], "values": {"band_gap_eV": 3.99, "gap_type": "direct", "valence_top_at": "zone-boundary point k = (0, 1, 0)", "conduction_bottom_at": "zone-boundary point k = (0, 1, 0)", "least_direct_gap_eV": 3.99, "band_gap_with_spin_orbit_eV": 3.75, "least_direct_gap_with_spin_orbit_eV": 3.75}, "structure": {"cell": {"a": 7.956, "b": 11.516, "c": 11.478}, "sites": [["Cs", "4a", 0, 0, 0], ["Cs", "4e", 0, 0.25, 0.7161], ["Pt", "4c", 0.25, 0.25, 0.25], ["C", "8g", 0.25, 0.0779, 0.25], ["C", "8i", 0.2336, 0.25, 0.078], ["N", "8g", 0.25, 0.5232, 0.25], ["N", "8i", 0.2162, 0.25, 0.9773]], "relaxed_in": "r²SCAN", "starting_structure": "a guess, made by putting other elements into another crystal's structure, and relaxing or resizing it with learned potentials"}, "ground_state": {"method": "r²SCAN", "program": "dft", "energy_above_hull_meV_per_atom": 0, "band_gap_eV": 3.09, "band_gap_with_spin_orbit_eV": 2.87, "magnetic_order": "none"}, "run_times": {"this_property": ["HSE06 single point with band energies (22 atoms, 16 k-points, bands at 1 k-point): 33 s on 16 vCPUs (Intel Xeon).", "HSE06 single point (22 atoms, 16 k-points): 19 s on 16 vCPUs (Intel Xeon).", "HSE06+SOC single point (22 atoms, 16 k-points): 93 s on 16 vCPUs (AMD EPYC).", "Together these used 39 vCPU-minutes."]}}